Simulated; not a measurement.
{"reaction": "CH3Cl → CH3 + Cl", "what": "Loss of Cl from chloromethane as a radical, in the gas", "about": "Each species is calculated as one uncharged molecule in vacuum, in its lowest form found, whatever its form in a real solid, liquid or vapour. Molecules are chosen to fill series, and some have never been made.", "series": ["Loss of Cl from MH3Cl as a radical, in the gas", "Loss of X from CH3X as a radical, in the gas", "Loss of Cl from CClZ3 as a radical, in the gas", "Loss of Cl from CClₙH₄₋ₙ as a radical, in the gas"], "method": {"program": "The DFT code, in Gaussian basis sets, with all electrons and scalar relativity (X2C).", "structures": "Shapes, conformers and spins were searched with the learned potential OrbMol-v2. The lowest few of each spin were then relaxed in PBE0-D3(BJ), which also gave the harmonic vibrations. That used x2c-TZVPPall on C and H, and the energies' basis on other atoms.", "energies": "Single points on those structures, each with a search for lower electronic states, in x2c-TZVPPall (quadruple zeta from K on) with added diffuse functions, and with no counterpoise correction. Open shells are unrestricted, and so is a singlet where that lowers it. Each species has the spin that is lowest in ωB97M-V, which is the main method. ωB97M(2) is a double hybrid.", "CCSD(T)": "On restricted Hartree–Fock orbitals, in x2c-TZVPPall, plus MP2's change on going to x2c-QZVPPall with added diffuse functions. Hf to Hg instead have cc-pwCVTZ-PP and cc-pwCVQZ-PP, with core potentials. The valence is correlated, with any shells just under it, and the rest is frozen. It isn't extrapolated to a complete basis.", "thermal_terms": "An ideal gas at 1 bar, of rigid rotors with PBE0-D3(BJ)'s unscaled harmonic vibrations. The entropy of modes under about 100 cm⁻¹ is damped by Grimme's formula. Only one conformer counts, so entropies and free energies of floppy molecules are rough. All the methods share these terms, and the spin–orbit shift.", "charges_and_bond_orders": "Intrinsic charges and spin populations come from the DFT code's own form of intrinsic atomic orbitals, and bond orders are Wiberg–Mayer indices in similar orbitals.", "spin_orbit_coupling": "Only degenerate radicals' first-order lowering is counted, from their PBE0 orbitals, or for a free atom from the DFT code's built-in PBE atom."}, "check_against_measurements": "On 36 measured main-group bond enthalpies (nearly all to H, halogens or alkyls, and none of them to Ga or In), ωB97M-V is off by a mean of 10 kJ/mol (3.1%), and passes the marks that were set beforehand. Its changes between like molecules are 18% off, and 40 of the 40 clear ones have the right sign. The other methods' mean errors are PBE0-D3(BJ) 4.7% on 39, r²SCAN-D4 5.4% on 39, ωB97M(2) 3.3%, CCSD(T) 3.3% on 38. Cases that the two ωB97M functionals were probably fitted to don't count for those.", "check_of_the_search": "Of 139 random reactions that were searched again, with 2.5 times the effort and other random starts, 0 of 263 species and 2 of 32 saddles came out over 4 kJ/mol lower. The largest fall in a barrier was 41 kJ/mol (13%). The reaction enthalpies moved by a mean of 0.1 kJ/mol (0.04%). That leaves out 1 whose repeat hadn't ended.", "products_less_reactants": {"enthalpy_at_298_K_kJ_per_mol": {"ωB97M-V": 353.4, "PBE0-D3(BJ)": 348.9, "r²SCAN-D4": 334.4, "ωB97M(2)": 351.2, "CCSD(T)": 342.1}, "agreement": "The 5 values agree on its sign. They span 19 kJ/mol, or 5% of ωB97M-V's.", "its_parts_kJ_per_mol": {"ωB97M-V electronic energy": 371.8, "spin–orbit shift": -3.7, "PBE0-D3(BJ) zero-point energy": -21.1, "heating to 298 K": 6.4}, "PBE0-D3(BJ)_entropy_at_298_K_J_per_mol_K": 126, "ωB97M-V_Gibbs_energy_at_1_bar_kJ_per_mol": {"298 K": 316, "500 K": 290, "700 K": 262}, "D3(BJ)_dispersion's_part_of_PBE0's_value_kJ_per_mol": 3.0}, "the_broken_bond_in_PBE0-D3(BJ)": {"ligand": "Cl", "distances_Å": {"C–Cl": 1.774}, "bond_order": 1.01, "relaxed_force_constant_N_per_m": 321, "ligand's_intrinsic_charge_e": -0.11, "ligand's_Bader_charge_e": -0.28, "electronic_energy_to_part_the_unrelaxed_fragments_kJ_per_mol": 393, "their_relaxation_afterwards_kJ_per_mol": {"the rest": -26, "the ligand": 0}}, "ceilings_on_the_rate": {"method": "A rough ceiling, as no path was searched: the equilibrium constant, times the rate at which the two products would rejoin if every collision of hard spheres 5 Å across did so, and at most kT/h. A barrier to rejoining, a change of spin or the need to line up makes the real rate lower, perhaps by powers of ten. It's the forward rate alone, in the high-pressure limit, so a small molecule at a reactor's pressure can be far slower, and a surface far faster. The rates aren't checked against measurements, and an error of 10 kJ/mol changes one 8-fold at 300 °C. The methods share their entropies, whose error can be tenfold too, and isn't in the spread.", "200 °C": {"log10_of_the_rate_per_s": {"ωB97M-V": -22.3, "PBE0-D3(BJ)": -21.8, "r²SCAN-D4": -20.2, "ωB97M(2)": -22.0, "CCSD(T)": -21.0}, "spread_across_methods_in_powers_of_ten": 2.1, "in_ωB97M-V": {"set_by": "the products' parting", "ΔH_kJ_per_mol": 356, "log10_of_the_prefactor_of_exp(−ΔH/RT)_per_s": 17.1}}, "300 °C": {"log10_of_the_rate_per_s": {"ωB97M-V": -15.5, "PBE0-D3(BJ)": -15.0, "r²SCAN-D4": -13.7, "ωB97M(2)": -15.3, "CCSD(T)": -14.4}, "spread_across_methods_in_powers_of_ten": 1.7, "in_ωB97M-V": {"set_by": "the products' parting", "ΔH_kJ_per_mol": 358, "log10_of_the_prefactor_of_exp(−ΔH/RT)_per_s": 17.1}}, "400 °C": {"log10_of_the_rate_per_s": {"ωB97M-V": -10.6, "PBE0-D3(BJ)": -10.3, "r²SCAN-D4": -9.2, "ωB97M(2)": -10.5, "CCSD(T)": -9.8}, "spread_across_methods_in_powers_of_ten": 1.5, "in_ωB97M-V": {"set_by": "the products' parting", "ΔH_kJ_per_mol": 359, "log10_of_the_prefactor_of_exp(−ΔH/RT)_per_s": 17.2}}}, "species": [{"species": "CH3Cl", "name": "chloromethane", "formula": "CH3Cl", "spin": "singlet", "starts_relaxed": {"by the learned potential": 16, "by DFT, until clearly higher": 3}, "in_PBE0-D3(BJ)": {"bonds_to_the_centre": [{"ligand": "H", "count": 3, "distances_Å": {"C–H": 1.086}, "bond_order": 0.94, "relaxed_force_constant_N_per_m": 543, "ligand's_intrinsic_charge_e": 0.21}, {"ligand": "Cl", "count": 1, "distances_Å": {"C–Cl": 1.774}, "bond_order": 1.01, "relaxed_force_constant_N_per_m": 321, "ligand's_intrinsic_charge_e": -0.11}], "angles_degrees": {"Cl–C–H": [109], "H–C–H": [110]}, "centre's_charge_e": {"intrinsic": -0.52, "Bader": 0.14}, "dipole_moment_D": 1.9, "highest_filled_level_eV": -8.47, "orbital_gap_eV": 8.24, "zero_point_energy_kJ_per_mol": 99.3, "entropy_at_298_K_J_per_mol_K": 234, "strongest_harmonic_infrared_bands_[cm⁻¹,km/mol]": [[755, 24], [1376, 8], [1477, 13], [3085, 22], [3188, 7]], "atoms_Å": "C 0.000 0.000 0.000; H 0.009 0.833 -0.697; H -0.665 0.210 0.833; H 1.005 -0.203 0.360; Cl -0.597 -1.439 -0.849"}}, {"species": "CH3", "name": "methyl radical", "formula": "CH3", "spin": "doublet", "⟨S²⟩_in_ωB97M-V": 0.753, "starts_relaxed": {"by the learned potential": 16, "by DFT, until clearly higher": 3}, "in_PBE0-D3(BJ)": {"bonds_to_the_centre": [{"ligand": "H", "count": 3, "distances_Å": {"C–H": 1.079}, "bond_order": 0.96, "relaxed_force_constant_N_per_m": 578, "ligand's_intrinsic_charge_e": 0.2}], "angles_degrees": {"H–C–H": [120]}, "centre's_charge_e": {"intrinsic": -0.59, "Bader": -0.12}, "centre's_intrinsic_spin_population": 1.09, "dipole_moment_D": 0.0, "highest_filled_level_eV": -6.82, "orbital_gap_eV": 5.2, "zero_point_energy_kJ_per_mol": 78.2, "entropy_at_298_K_J_per_mol_K": 195, "strongest_harmonic_infrared_bands_[cm⁻¹,km/mol]": [[525, 82], [1400, 7], [3311, 7]], "atoms_Å": "C 0.000 0.000 0.000; H 0.547 -0.641 -0.674; H -0.046 1.063 -0.183; H -0.502 -0.422 0.857"}}, {"species": "Cl", "name": "chlorine atom", "formula": "Cl", "smiles": "[Cl]", "spin": "doublet", "⟨S²⟩_in_ωB97M-V": 0.752}], "run_times": ["search over shapes, conformers and spins, with the learned potential OrbMol-v2, 2 runs (4 to 5 atoms): 8 to 17 s each on 4 vCPUs (AMD EPYC).", "PBE0-D3(BJ) relaxations and vibrations, in the DFT code, 3 runs (1 to 5 atoms): 5 to 35 s each on 4 vCPUs (AMD EPYC, Intel Xeon).", "single points in four functionals, with PBE0's charges and bond orders, in the DFT code, 3 runs (1 to 5 atoms): 7 to 24 s each on 4 vCPUs (AMD EPYC, Intel Xeon).", "CCSD(T) in a triple-zeta basis, and MP2 in a quadruple-zeta one, in the DFT code, 3 runs (1 to 5 atoms): 4 to 10 s each on 4 vCPUs (AMD EPYC).", "PBE0-D3(BJ) single points of the two unrelaxed fragments, in the DFT code (4 atoms): 5 s on 4 vCPUs (AMD EPYC)."]}